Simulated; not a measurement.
{"title": "Ligand exchange on a hydrogen-ended face, on Si(100)-(2×1), with one H on each dimer atom: Nb(OEt)₅ monomer binds at Si–H and loses OEt as EtOH", "sort": "ligand exchange on a hydrogen-ended face", "process": "Steps of this sort occur in a precursor's half-cycle of atomic layer deposition. These molecules and this surface are one of many combinations that were calculated for comparison, and need not be a working process.", "equation": "Si–H* + Nb(OEt)₅ → Si–Nb(OEt)₄* + EtOH", "notation": "A star marks what is bound to the surface. OEt is ethoxo. Nb(OEt)₅ arrives as a monomer. Such compounds can form dimers or chains, and the energies leave out what it takes to part those.", "surface": "Si(100)-(2×1), with one H on each dimer atom", "molecules": ["Nb(OEt)₅, pentaethoxoniobium", "EtOH, ethanol"], "series": [{"series": "on several surfaces: Nb(OEt)₅ monomer binds at X–H and loses OEt as EtOH", "what_changes": "the surface", "here": "Si(100)-(2×1), with one H on each dimer atom"}, {"series": "on Si(100)-(2×1), with one H on each dimer atom: M(OEt)₅ binds at Si–H and loses OEt as EtOH", "what_changes": "the central atom M", "here": "Nb (monomer)"}, {"series": "on Si(100)-(2×1), with one H on each dimer atom: NbL₅ binds at Si–H and loses L as HL", "what_changes": "the ligand L", "here": "OEt (monomer)"}], "method": {"slab": "The slab was cut from the bulk crystal, with 7 atomic layers and an H-capped back. The lowest 2 layers and their H are held. The cell has r²SCAN+rVV10's own lattice constants. This is the flat monohydride, whereas a wafer that was last cleaned in HF is rougher and richer in H. For this record DFT relaxed all but the 32 held atoms of the slab's 80 (Si₅₆H₂₄), in a periodic cell of 10.87 by 10.87 Å at 90° (1.18 nm²) that is 30 Å high. Any DFT that went into making the slab beforehand, as for its lattice constants, was done in our DFT code, another plane-wave PAW code.", "dft": "Plane-wave PAW DFT in VASP 6.6.1, with a cutoff of 500 eV, a 2×2 mesh of k-points shifted from Γ by 0.5 and 0.5 of a step, Gaussian smearing of 0.01 eV and a dipole correction. Each gas is one molecule in a box, at the same cutoff. The PAW datasets are VASP's C_GW_new, H_GW, Nb_sv_GW, O_GW_new and Si, whose projectors are applied in real space on slabs. Structures were converged on r²SCAN+rVV10's own forces, to 0.03 eV/Å unless a doubt says otherwise, by our optimiser, in which a learned potential only chooses the next point. Each energy is then a single point from a fresh start, with its total moment held at a whole number. Where a closed shell on a slab had orbitals that polarise easily, or a narrow gap, a start with opposed moments was tried too, and a triplet if that won, if the gap was narrow or, in r²SCAN+rVV10, if one atom had filled and empty levels close together. A molecule with a small gap was tried at other total moments. Other methods began from r²SCAN+rVV10's moments, and on a slab kept an open shell's total. The lowest state is given, and that search can miss a lower one. The values in HSE06-D3(BJ), rev-vdW-DF2 and RPBE are such single points on r²SCAN+rVV10's structures, and not those methods' own minima or saddles. RPBE has no dispersion term, so can put a state that dispersion binds, as it does a large adsorbed molecule, far too high. Short launches in RPBE start each run, seed its spins, and print the charges of r²SCAN+rVV10's orbitals, which they then hold still. Their energies and forces, of which VASP can warn, aren't used.", "search": "Paths were searched with the potential PET-MAD (PET-MAD-S 1.6, learned from r²SCAN without spin), with D3(BJ) added. From 2 choices of reacting atoms it relaxed 224 poses with the bonds half made, tried to climb from 32 of them to saddles, and drove the bonds from 20 other starts, and found 51 paths, repeats included. A second learned potential made 173 further searches for saddles and relaxed 200 poses of the adsorbed gas. The path that is given began as the second potential's proposal. 9 of the lowest paths were then tried in DFT. The record gives one that runs downhill from the gas if there is one, and otherwise the lowest, preferring those without side reactions. Each saddle has a negative curvature in DFT, and was followed down on both sides. A lower path, or another reaction altogether, may exist. Any barrier between the gas and the path's start wasn't searched for in DFT.", "clusters": "A value “on a cluster” is the slab's in HSE06-D3(BJ), plus the named method's less HSE06-D3(BJ)'s on C10H35NbO5Si4, which is cut from each structure around the reacting atoms, with H on its 8 cut bonds. A gas is its own cluster. Those runs are PySCF's, all-electron and scalar-relativistic (X2C), with density fitting and no counterpoise correction. The functionals are in x2c-TZVPPall with added diffuse functions, and the VV10 and rVV10 terms are evaluated on densities that were converged without them. Whatever the cluster leaves out, such as most of a molecule's binding by dispersion, stays the hybrid's. As a test of the cut, the change from r²SCAN+rVV10 to HSE06-D3(BJ) in the barrier differs by 0.01 eV between cluster and slab, or 2% of that value. In six other cases, ωB97M-V's values on a cluster lay a mean 0.07 eV (6%) from its values on the whole slab in our DFT code, mostly binding more, and 0.19 eV (25%) for one adsorption.", "zero_point_terms": "They are harmonic, from the vibrations of 15 atoms at and around the reacting bonds, with all the others held. Each is for r²SCAN+rVV10's own states, and needn't suit a method whose value is between others. None is given for a value whose free molecule isn't wholly among those atoms. DFT's are from central differences of 0.03 Å, which soften the turning of an X–H, so that a free H₂'s or HF's reads up to about 200i cm⁻¹. "}, "known_errors": ["This sort of step hasn't been checked against measurements. Where 17 of our saddles' energies from the gas were set against experiments, mostly for small molecules on silicon and metals, r²SCAN+rVV10 was off by 0.38 eV on average (70% of their mean size), and too low in 16. On the same structures the error was 0.30 eV (55%) in rev-vdW-DF2, 0.28 eV (51%) in RPBE. These checks, and any counts of repeated searches, are from calculations in our DFT code, another code. On our DFT code's structures for 81 cases, VASP's barriers and energies differed from that code's by a mean 0.016 eV in r²SCAN+rVV10 (1.4% of their mean size), by 0.009 eV or less in HSE06-D3(BJ) and RPBE (under 1%), and by 0.031 eV in rev-vdW-DF2 (3%). In the 38 quickest of 64 cases that were repeated whole, r²SCAN+rVV10's values differed by a median 0.013 eV (1%). But three of those searches ended with another path or site, and had values up to fourfold, or 1.5 eV, apart.", "In 97 random steps of this kind, searched with one potential, a second search with twice the tries found a path more than 0.1 eV lower, or one with no barrier, in 16, where barriers averaged 0.9 eV. Three slower ones hadn't ended, and neither search can find a mechanism that wasn't among its routes.", "In our DFT code, a finer k-mesh moved barriers and reaction energies by under 0.01 eV on average (under 1%), and by 0.17 eV at most.", "Energies are electronic ones, extrapolated to no smearing, with no zero-point, thermal or entropy terms and no spin–orbit coupling. They hold for this slab and coverage, and the slab's size wasn't varied for this case."], "doubts": ["Some of these results are doubtful; see the notes after them."], "reacting_bonds": {"site_and_mechanism": "at a SiH bonded to three Si, with that group's own hydrogen", "bonds_to_form": ["H79–O92", "Nb81–Si55"], "bonds_to_break": ["Si55–H79"], "bonds_free_to_break_or_stay": ["Nb81–O92"]}, "outcome": "One saddle was found on the path. The path's largest rise is from the path's start to the products apart.", "values": [{"quantity": "barrier", "definition": "The energy of the saddle less that of the path's start.", "eV": {"r²SCAN+rVV10": 0.95, "HSE06-D3(BJ)": 0.93, "rev-vdW-DF2": 0.91, "RPBE": 1.0, "ωB97M-V on a cluster": 1.15}, "agreement": "The slab's 3 methods with dispersion span 0.04 eV, or 4% of r²SCAN+rVV10's value.", "zero_point_term_to_add_eV": {"r²SCAN+rVV10": -0.04}}, {"quantity": "saddle's energy from the gas", "definition": "The energy of the saddle less that of the reactants apart. It's negative where the saddle lies below the gas's level.", "eV": {"r²SCAN+rVV10": 0.16, "HSE06-D3(BJ)": 0.01, "rev-vdW-DF2": 0.15, "RPBE": 1.99, "ωB97M-V on a cluster": 0.26}, "agreement": "The slab's 3 methods with dispersion agree on the sign, and span 0.15 eV, or 94% of r²SCAN+rVV10's value. RPBE, without dispersion, has the same sign as r²SCAN+rVV10."}, {"quantity": "reverse barrier", "definition": "The energy of the saddle less that of the path's end.", "eV": {"r²SCAN+rVV10": 0.5, "HSE06-D3(BJ)": 0.59, "rev-vdW-DF2": 0.47, "RPBE": 0.2, "ωB97M-V on a cluster": 0.71}, "agreement": "The slab's 3 methods with dispersion span 0.12 eV, or 24% of r²SCAN+rVV10's value.", "zero_point_term_to_add_eV": {"r²SCAN+rVV10": -0.16}}, {"quantity": "largest rise", "definition": "Each method's own largest rise from one state to a later one, between the reactants and the products, among the states that it calculated. In r²SCAN+rVV10 it's from the path's start to the products apart.", "eV": {"r²SCAN+rVV10": 1.2, "HSE06-D3(BJ)": 0.97, "rev-vdW-DF2": 1.1, "RPBE": 1.99, "ωB97M-V on a cluster": 1.15}, "agreement": "The slab's 3 methods with dispersion span 0.23 eV, or 19% of r²SCAN+rVV10's value."}, {"quantity": "adsorption energy", "definition": "The energy of the path's start less that of the reactants apart. It's negative where the gas binds, before it reacts. Only places near the reacting sites were searched.", "eV": {"r²SCAN+rVV10": -0.79, "HSE06-D3(BJ)": -0.92, "rev-vdW-DF2": -0.76, "RPBE": 0.99, "ωB97M-V on a cluster": -0.89}, "agreement": "The slab's 3 methods with dispersion agree on the sign, and span 0.16 eV, or 20% of r²SCAN+rVV10's value. RPBE, without dispersion, has the opposite sign to r²SCAN+rVV10."}, {"quantity": "reaction energy", "definition": "The energy of the products apart less that of the reactants apart. It's negative where the step releases energy. The surface after was relaxed from this path's end, and may not be in its lowest form.", "eV": {"r²SCAN+rVV10": 0.41, "HSE06-D3(BJ)": 0.05, "rev-vdW-DF2": 0.34, "RPBE": 1.39, "ωB97M-V on a cluster": 0.26}, "agreement": "The slab's 3 methods with dispersion agree on the sign, and span 0.36 eV, or 88% of r²SCAN+rVV10's value. RPBE, without dispersion, has the same sign as r²SCAN+rVV10."}, {"quantity": "reaction energy before anything leaves", "definition": "The energy of the path's end less that of the reactants apart.", "eV": {"r²SCAN+rVV10": -0.33, "HSE06-D3(BJ)": -0.57, "rev-vdW-DF2": -0.32, "RPBE": 1.79, "ωB97M-V on a cluster": -0.45}, "agreement": "The slab's 3 methods with dispersion agree on the sign, and span 0.25 eV, or 76% of r²SCAN+rVV10's value. RPBE, without dispersion, has the opposite sign to r²SCAN+rVV10."}, {"quantity": "desorption energy of what leaves", "definition": "The energy of the products apart less that of the path's end. It includes the surface's relaxation afterwards, and no barrier to it was searched for.", "eV": {"r²SCAN+rVV10": 0.75, "HSE06-D3(BJ)": 0.63, "rev-vdW-DF2": 0.66, "RPBE": -0.4, "ωB97M-V on a cluster": 0.71}, "agreement": "The slab's 3 methods with dispersion agree on the sign, and span 0.12 eV, or 16% of r²SCAN+rVV10's value. RPBE, without dispersion, has the opposite sign to r²SCAN+rVV10."}], "rate_constants": {"about": "log₁₀ of rates in s⁻¹ over one saddle at one site, by harmonic transition-state theory. Each takes its method's energies, and r²SCAN+rVV10's quantum vibrations of the atoms that the zero-point terms cover, with those under 50 cm⁻¹ raised to that. The spread is that of the methods with dispersion. It isn't the whole error, since tunnelling, other paths, anharmonic motion and the other atoms' entropy are left out. None is given where a barrier is too low for the theory, or from a molecule that the method binds by under 3kT. They haven't been checked against measurements, and aren't rates of growth or etching.", "tables": [{"of": "From the path's start over the saddle. The molecule can desorb instead, so this doesn't rank gases by how readily they react. The products lie above this saddle, so the whole step can be far slower.", "rates": [{"celsius": 100, "log10_per_second": {"r²SCAN+rVV10": 0.4, "HSE06-D3(BJ)": 0.7, "rev-vdW-DF2": 0.9, "RPBE": null, "ωB97M-V on a cluster": -2.2}, "spread_in_decades": 3.1}, {"celsius": 200, "log10_per_second": {"r²SCAN+rVV10": 3.0, "HSE06-D3(BJ)": 3.3, "rev-vdW-DF2": 3.4, "RPBE": null, "ωB97M-V on a cluster": 1.0}, "spread_in_decades": 2.4}, {"celsius": 300, "log10_per_second": {"r²SCAN+rVV10": 4.7, "HSE06-D3(BJ)": 5.0, "rev-vdW-DF2": 5.1, "RPBE": null, "ωB97M-V on a cluster": 3.0}, "spread_in_decades": 2.1}, {"celsius": 400, "log10_per_second": {"r²SCAN+rVV10": 6.0, "HSE06-D3(BJ)": 6.1, "rev-vdW-DF2": 6.2, "RPBE": null, "ωB97M-V on a cluster": 4.5}, "spread_in_decades": 1.7}]}, {"of": "Backwards from the path's end over the saddle. The molecule can desorb instead, so this doesn't rank gases by how readily they react.", "rates": [{"celsius": 100, "log10_per_second": {"r²SCAN+rVV10": 8.1, "HSE06-D3(BJ)": 6.9, "rev-vdW-DF2": 8.5, "RPBE": null, "ωB97M-V on a cluster": 5.3}, "spread_in_decades": 3.2}, {"celsius": 200, "log10_per_second": {"r²SCAN+rVV10": 9.1, "HSE06-D3(BJ)": 8.2, "rev-vdW-DF2": 9.4, "RPBE": null, "ωB97M-V on a cluster": 6.9}, "spread_in_decades": 2.5}, {"celsius": 300, "log10_per_second": {"r²SCAN+rVV10": 9.8, "HSE06-D3(BJ)": 9.0, "rev-vdW-DF2": 10.0, "RPBE": null, "ωB97M-V on a cluster": 7.9}, "spread_in_decades": 2.1}, {"celsius": 400, "log10_per_second": {"r²SCAN+rVV10": 10.2, "HSE06-D3(BJ)": 9.6, "rev-vdW-DF2": 10.4, "RPBE": null, "ωB97M-V on a cluster": 8.7}, "spread_in_decades": 1.7}]}]}, "notes": ["A separate search over sites and conformers found no product of this equation alone that lies more than 0.05 eV below this path's.", "HSE06-D3(BJ)'s exact exchange is on VASP's coarser grid (PRECFOCK = Fast). "], "states": {"about": "All of these are r²SCAN+rVV10's, unless a key names another method. An atom's number is its place in the cell, and a bonded neighbour is any atom within about 1.3 times the sum of the covalent radii, which at a saddle can be a mere contact. Energies count from the surface before the step, with any arriving gas far away. An imaginary wavenumber is from DFT's curvature along a direction that the optimiser's model gave, so its size is roughly a lower limit. Stiff vibrations are the harmonic ones above 1300 cm⁻¹, of the atoms around the reacting bonds alone. A slab's gap and edges are those of the whole thin slab at its k-points, surface states and underside included, so they aren't the material's own. Those points omit Γ, so they can overstate even the slab's gap, and serve only to compare states. Where a molecule has no bound empty level, its LUMO is a state of its box. The dipole is the whole cell's, and is positive where its positive end is on top. Bader's charges are left out where their basins were doubtful, and on a slab with covalent bonds between like atoms, where their signs can mislead. Hirshfeld's are on another scale, and are usually several times smaller. ", "in_order": [{"state": "the surface before the step", "is": "a minimum", "lengths_Å": {"Si55–H79": 1.49}, "stiff_vibrations_per_cm": [2152, 2159], "bonded_neighbours_Å": {"Si55": "H79 1.49, Si47 2.35, Si42 2.36, Si54 2.41", "H79": "Si55 1.49"}, "hirshfeld_charges_e": {"Si55": 0.07, "H79": -0.07}, "gap_eV": {"r²SCAN+rVV10": 1.69, "HSE06-D3(BJ)": 2.12}, "band_edges_from_the_vacuum_eV": {"r²SCAN+rVV10": {"highest_filled": -5.26, "lowest_empty": -3.56}, "HSE06-D3(BJ)": {"highest_filled": -5.5, "lowest_empty": -3.38}}, "dipole_e_Å": 0.04}, {"state": "the arriving gas", "is": "a molecule of NbC₁₀H₂₅O₅", "lengths_Å": {"Nb81–O92": 1.92}, "stiff_vibrations_per_cm": [1369, 1489, 2965, 3002], "bonded_neighbours_Å": {"Nb81": "O108 1.90, O116 1.91, O92 1.92, O100 1.93, O84 1.93", "O92": "C91 1.40, Nb81 1.92"}, "hirshfeld_charges_e": {"O92": -0.27}, "homo_lumo_gap_eV": {"r²SCAN+rVV10": 4.62, "HSE06-D3(BJ)": 5.74}}, {"state": "the path's start", "is": "a minimum", "energy_eV": -0.79, "lengths_Å": {"H79–O92": 2.56, "Nb81–Si55": 4.22, "Si55–H79": 1.5, "Nb81–O92": 1.95}, "stiff_vibrations_per_cm": [1362, 1476, 2143, 2171, 2952, 2987], "bonded_neighbours_Å": {"Si55": "H79 1.50, Si42 2.35, Si47 2.36, Si54 2.41", "H79": "Si55 1.50", "Nb81": "O84 1.89, O100 1.91, O116 1.92, O108 1.93, O92 1.95", "O92": "C91 1.41, Nb81 1.95"}, "hirshfeld_charges_e": {"Si55": 0.08, "H79": -0.07, "O92": -0.29}, "gap_eV": {"r²SCAN+rVV10": 1.69, "HSE06-D3(BJ)": 2.12}, "dipole_e_Å": 0.03}, {"state": "the saddle", "is": "a saddle", "energy_eV": 0.16, "lengths_Å": {"H79–O92": 1.18, "Nb81–Si55": 3.87, "Si55–H79": 1.89, "Nb81–O92": 2.12}, "angles_deg": {"Si55–H79–O92": 177, "Nb81–O92–H79": 93, "H79–Si55–Nb81": 32, "O92–Nb81–Si55": 52}, "imaginary_wavenumber_per_cm": 667, "stiff_vibrations_per_cm": [1399, 1483, 2125, 3011, 3069], "bonded_neighbours_Å": {"Si55": "H79 1.89, Si42 2.38, Si47 2.38, Si54 2.42", "H79": "O92 1.18, Si55 1.89", "Nb81": "O84 1.87, O116 1.88, O100 1.89, O108 1.90, O92 2.12", "O92": "H79 1.18, C91 1.44, Nb81 2.12"}, "hirshfeld_charges_e": {"Si55": -0.06, "H79": 0.02, "O92": -0.2}, "gap_eV": {"r²SCAN+rVV10": 1.68, "HSE06-D3(BJ)": 2.11}, "dipole_e_Å": 0.79}, {"state": "the path's end", "is": "a minimum", "energy_eV": -0.33, "lengths_Å": {"H79–O92": 0.97, "Nb81–Si55": 2.85, "Si55–H79": 3.15, "Nb81–O92": 2.29}, "stiff_vibrations_per_cm": [1413, 1485, 2140, 3012, 3072, 3576], "bonded_neighbours_Å": {"Si55": "Si47 2.39, Si42 2.39, Si54 2.42, Nb81 2.85", "H79": "O92 0.97", "Nb81": "O116 1.89, O100 1.89, O108 1.90, O84 1.92, O92 2.29, Si55 2.85", "O92": "H79 0.97, C91 1.45, Nb81 2.29"}, "hirshfeld_charges_e": {"Si55": -0.1, "H79": 0.12, "O92": -0.17}, "gap_eV": {"r²SCAN+rVV10": 1.67, "HSE06-D3(BJ)": 2.1}, "dipole_e_Å": 0.57}, {"state": "the surface after the step", "is": "a minimum", "lengths_Å": {"Nb81–Si55": 2.66}, "stiff_vibrations_per_cm": [2134], "bonded_neighbours_Å": {"Si55": "Si47 2.37, Si42 2.37, Si54 2.41, Nb81 2.66", "Nb81": "O100 1.88, O84 1.91, O108 1.91, O116 1.92, Si55 2.66"}, "hirshfeld_charges_e": {"Si55": -0.09}, "gap_eV": {"r²SCAN+rVV10": 1.69, "HSE06-D3(BJ)": 2.12}, "band_edges_from_the_vacuum_eV": {"r²SCAN+rVV10": {"highest_filled": -4.46, "lowest_empty": -2.77}, "HSE06-D3(BJ)": {"highest_filled": -4.73, "lowest_empty": -2.61}}, "dipole_e_Å": 0.56}, {"state": "the leaving gas", "is": "a molecule of C₂H₆O", "lengths_Å": {"H79–O92": 0.96}, "stiff_vibrations_per_cm": [1428, 1511, 2965, 2997, 3808], "bonded_neighbours_Å": {"H79": "O92 0.96", "O92": "H79 0.96, C91 1.43"}, "hirshfeld_charges_e": {"H79": 0.16, "O92": -0.23}, "homo_lumo_gap_eV": {"r²SCAN+rVV10": 6.29, "HSE06-D3(BJ)": 6.94}}]}, "structures": {"about": "Positions in Å of the reacting groups and the atoms that hold them, with the vacuum along +z. The slab is periodic in its plane, so two bonded atoms may be printed a cell apart. The minima and saddles are r²SCAN+rVV10's.", "the path's start": "Si42 6.87 9.43 13.72; Si47 9.59 12.16 13.75; Si54 10.38 8.65 14.93; Si55 8.66 10.34 14.94; H79 8.26 10.66 16.35; Nb81 8.25 10.82 19.11; C82 9.51 9.49 22.22; C83 9.27 10.96 21.97; O84 8.28 11.17 20.97; H85 10.25 9.36 23.01; H86 8.59 8.99 22.52; H87 9.89 9.01 21.31; H88 8.91 11.46 22.88; H89 10.20 11.46 21.66; C90 7.47 14.40 18.50; C91 8.05 13.41 17.50; O92 8.82 12.41 18.13; H93 8.27 14.88 19.07; H94 6.81 13.88 19.19; H95 6.90 15.18 17.98; H96 8.70 13.93 16.78; H97 7.24 12.95 16.92; C98 4.52 9.88 18.60; C99 5.33 10.97 17.93; O100 6.44 11.30 18.72; H101 5.13 8.99 18.75; H102 4.15 10.22 19.57; H103 3.66 9.61 17.98; H104 4.72 11.87 17.78; H105 5.67 10.64 16.93; C106 12.02 11.78 19.00; C107 11.25 10.75 18.20; O108 10.10 10.33 18.89; H109 11.40 12.66 19.18; H110 12.33 11.36 19.96; H111 12.92 12.09 18.45; H112 10.94 11.19 17.23; H113 11.87 9.87 17.98; C114 9.36 7.13 18.83; C115 8.18 7.81 18.15; O116 7.79 8.99 18.81; H117 9.63 6.23 18.28; H118 10.22 7.80 18.86; H119 9.09 6.86 19.85; H120 7.32 7.14 18.12; H121 8.44 8.05 17.10", "the saddle": "Si42 6.92 9.47 13.78; Si47 9.56 12.09 13.74; Si54 10.34 8.68 14.94; Si55 8.64 10.39 15.13; H79 8.69 11.42 16.72; Nb81 8.18 10.54 18.97; C82 9.56 9.79 22.19; C83 9.20 11.20 21.75; O84 8.20 11.19 20.73; H85 10.29 9.84 23.00; H86 8.67 9.27 22.55; H87 9.99 9.23 21.36; H88 8.79 11.78 22.58; H89 10.08 11.72 21.37; C90 7.74 14.11 18.59; C91 7.95 13.27 17.36; O92 8.75 12.11 17.67; H93 8.70 14.42 19.01; H94 7.17 13.57 19.35; H95 7.18 15.02 18.32; H96 8.49 13.82 16.58; H97 6.99 12.94 16.94; C98 4.39 9.74 18.38; C99 5.25 10.82 17.75; O100 6.41 11.03 18.52; H101 4.97 8.82 18.49; H102 4.04 10.06 19.36; H103 3.53 9.53 17.75; H104 4.70 11.77 17.68; H105 5.54 10.54 16.72; C106 11.93 11.66 18.96; C107 11.24 10.60 18.14; O108 10.03 10.20 18.75; H109 11.29 12.54 19.06; H110 12.18 11.28 19.96; H111 12.86 11.97 18.47; H112 11.02 10.98 17.13; H113 11.87 9.71 18.02; C114 9.39 6.87 18.93; C115 8.21 7.55 18.29; O116 7.81 8.70 19.03; H117 9.68 6.00 18.33; H118 10.24 7.55 18.98; H119 9.14 6.53 19.94; H120 7.34 6.88 18.23; H121 8.45 7.86 17.26", "the path's end": "Si42 6.94 9.47 13.79; Si47 9.55 12.09 13.78; Si54 10.35 8.66 14.93; Si55 8.66 10.37 15.19; H79 9.80 12.63 17.05; Nb81 8.26 10.53 18.01; C82 9.56 11.11 21.68; C83 8.84 12.00 20.69; O84 8.09 11.24 19.78; H85 10.11 11.71 22.41; H86 8.85 10.48 22.22; H87 10.27 10.46 21.17; H88 8.15 12.67 21.22; H89 9.55 12.63 20.15; C90 7.33 14.26 18.29; C91 8.17 13.75 17.15; O92 9.00 12.66 17.62; H93 7.96 14.63 19.10; H94 6.70 13.46 18.68; H95 6.69 15.07 17.94; H96 8.84 14.53 16.76; H97 7.55 13.38 16.33; C98 4.55 9.78 18.23; C99 5.14 10.78 17.25; O100 6.49 11.01 17.55; H101 5.15 8.87 18.24; H102 4.54 10.20 19.23; H103 3.53 9.52 17.94; H104 4.60 11.73 17.28; H105 5.07 10.40 16.21; C106 12.12 11.44 18.87; C107 11.51 10.12 18.43; O108 10.13 10.25 18.21; H109 11.98 12.21 18.10; H110 11.67 11.79 19.80; H111 13.20 11.32 19.02; H112 11.99 9.77 17.51; H113 11.67 9.35 19.20; C114 8.76 7.54 20.07; C115 8.53 7.52 18.57; O116 7.86 8.69 18.15; H117 9.24 6.61 20.39; H118 9.41 8.37 20.35; H119 7.82 7.65 20.61; H120 7.90 6.66 18.29; H121 9.48 7.44 18.03"}, "notes_on_the_results": {"doubts": ["In the saddle the molecule comes within 2.5 Å of its periodic image, so the values are those of a crowded layer."]}, "run_times": ["search for the step's paths with the learned potential PET-MAD and D3(BJ) (121 atoms): 3,788 s on 16 vCPUs (Intel Xeon).", "first guesses at the step's saddles with the learned potential PET-MAD and D3(BJ) (121 atoms): 435 s on 16 vCPUs (Intel Xeon).", "searches for saddles and their ends with a learned potential, and not DFT, 3 runs (121 atoms): 30 to 113 s each on one shared H100.", "relaxations with a learned potential, and not DFT, 2 runs (112 to 121 atoms): 31 to 36 s each on one shared H100.", "checks of the proposed structures with the learned potential PET-MAD and D3(BJ), 2 runs (121 atoms): 62 to 335 s each on 8 vCPUs (AMD EPYC).", "search for the lowest product with the learned potential PET-MAD and D3(BJ) (121 atoms): 431 s on 16 vCPUs (AMD EPYC).", "single points of a molecule or a capped cluster in HSE06-D3(BJ), ωB97M-V, r²SCAN+rVV10, in a triple-zeta basis, in PySCF, 2 runs (9 to 14 atoms): 25 to 55 s each on 8 vCPUs (AMD EPYC).", "single points of a molecule or a capped cluster in HSE06-D3(BJ), ωB97M-V, r²SCAN+rVV10, in a triple-zeta basis, in PySCF (41 atoms): 737 s on 16 vCPUs (AMD EPYC).", "single points of a molecule or a capped cluster in HSE06-D3(BJ), ωB97M-V, r²SCAN+rVV10, in a triple-zeta basis, in PySCF, 4 runs (46 to 55 atoms): 522 to 808 s each on 32 vCPUs (AMD EPYC, Intel Xeon).", "single points of a molecule or a capped cluster in HSE06-D3(BJ), ωB97M-V, r²SCAN+rVV10, in a triple-zeta basis, in PySCF, in which at least one calculation stopped for want of memory (46 atoms): 315 s on 16 vCPUs (Intel Xeon)."]}